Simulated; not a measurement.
{"step": "Co(CH2CHCH)(CO)3* → Co(CO)3* + CH2CHCH*", "face": "Co(0001)", "about": "Part of a network of reactions for the thermal atomic layer deposition of Co on itself. The slab was cut from the crystal at rev-vdW-DF2's lattice (a = 2.478, c = 4.003 Å), and is 6.0 Å thick, with its lowest 50% of atoms held. It's a magnet in rev-vdW-DF2, with up to 1.7 μB on an atom, and the learned potentials that proposed its structures take no spin. In rev-vdW-DF2's tests of this slab with Cl, CO and an adatom, a finer k-mesh than the energies' moved an energy of adsorption by up to 0.02 eV (1.2%), a wider cell (where the site was the same) by 0.01 eV (0.7%), and more held layers by 0.02 eV (0.9%), where the percentages are of those energies' mean size. r²SCAN+rVV10 makes the clean slab a stronger magnet than rev-vdW-DF2 does (1.80 μB an atom against 1.67), and can stand apart on it: counted from CH₄ and H₂, it puts a C atom 0.67 eV higher, against at most 0.13 on the pure metals without spin.", "method": "Plane-wave PAW DFT in our DFT code. rev-vdW-DF2 made the structures and vibrations, from starts that learned potentials proposed, and r²SCAN+rVV10, optB88-vdW and RPBE are single points on those structures. optB88-vdW is close kin to rev-vdW-DF2, so their agreement shows little, and RPBE has no dispersion, so it binds large fragments too weakly. A star marks what is adsorbed. Each fragment is alone in its cell on a clean face, where a film that grows is crowded and rough. Energies are electronic, with no zero-point energy unless they say so. The slab is Co100, with its lowest 50 atoms held, in a cell of 1.33 nm² by 25 Å, with a dipole correction. Its k-mesh is 2×2 shifted for structures and 2×2 shifted for energies, which are extrapolated from a Gaussian smearing of 0.2 eV. Each energy had a search for lower electronic states. rev-vdW-DF2's also tested for a magnet, and the other methods have spin only where it found one. Wavenumbers are with the slab held still, so by the reduced mass the stretch of a bond to one of its atoms is too low, by up to about half where that atom is much the lighter. Reactants and products are each at their lowest found, and apart, from runs that aren't among those timed here. Atoms count as bonded within 1.22 times the sum of their covalent radii plus 0.1 Å, and hollows of different stacking aren't told apart.", "search": "The learned potential PET-MAD began 32 scans, and refined the lowest, which it also tried at 24 other places. Another learned potential climbed from 32 copies of the lowest tops. DFT tried 3 of the lowest paths, and a lower one may exist. Moves between sites and conformers are taken to be faster than the step. One calculator jumped between all these structures, which is the likely cause of any warning on its trajectory's energy.", "known_errors": ["Against 15 barriers of small molecules on Ru, Rh, Ir and NiAl, derived from measurements (three are those of functionals that match molecular beams, one of them RPBE), the mean absolute error was 0.41 eV (46% of the mean size) in rev-vdW-DF2, 0.50 (55%) in r²SCAN+rVV10, 0.35 (39%) in optB88-vdW and 0.16 (18%) in RPBE. On average rev-vdW-DF2 put the 7 from the gas 0.56 eV (77%) too low, the 5 splittings on the surface 0.29 eV (31%) too low and the 3 recombinations 0.28 eV (22%) too high. In rev-vdW-DF2, 29 differences between them of over 0.2 eV (0.87 on average) were 58% off, and 86% had the right sign. So rev-vdW-DF2 missed our pass mark (0.2 eV and 25%, with differences under 50% off and 85% right in sign). RPBE met it. Trends between faces are barely tested. No measured case had a halogen, a precursor or a large ligand, or was on Mo or a silicide.", "In all 26 whole reactions that were checked against tabulated enthalpies (of metal halides, carbonyls and RuO₄), all four methods put the way from the gaseous precursor to the film too far uphill, by a mean 1.6 to 1.9 eV a molecule (47% to 57% of the mean size). Their spread doesn't show this error, and how it's shared among the steps is unknown.", "A random 162 steps were searched again on PET-MAD alone, about three times as hard and from another seed. In rev-vdW-DF2 its top was over 0.1 eV lower (about 14% of a typical barrier) in 24, and that much higher in 11. Only 10 of the lower ones were converged saddles that lead to the products, and those were at most 0.5 eV lower.", "As a test of the program alone, VASP made r²SCAN+rVV10 single points on the same structures for 1099 steps of smaller fragments without spin. Its barriers differed from our DFT code's by a mean 0.004 eV (0.6% of their mean size), and by at most 0.03."], "outcome": "The top is a saddle that was converged on DFT's forces, with a negative curvature along its mode. DFT relaxations from its two sides gave the structures before and after it. Those could stop at 0.05 eV/Å, so either may be a shelf and no true minimum. The saddle's mode hardly changes the reacting Co–C distance, so it's mainly another motion, such as a turn, a slide or an approach to the slab.", "top_above_the_reactants_eV": {"rev-vdW-DF2": 0.3, "r²SCAN+rVV10": 0.29, "optB88-vdW": 0.22, "RPBE": 0.07, "range": "0.23 eV, 105% of their mean size (0.08 eV without RPBE)"}, "reaction_energy_eV": {"rev-vdW-DF2": -0.14, "r²SCAN+rVV10": -0.29, "optB88-vdW": -0.14, "RPBE": -0.16, "range": "0.15 eV, 82% of their mean size (0.15 eV without RPBE)", "signs": "agree"}, "rates": {"about": "By transition-state theory, at kT/h over the highest in free energy of the top and the two sides, with no tunnelling, diffusion or count of equivalent paths. Where two fragments meet, a constant is per site, and is to be multiplied by both coverages. The adsorbate's atoms vibrate harmonically on a rigid slab, with imaginary modes and those under 50 cm⁻¹ raised to that, which understates the entropy of what is loosely bound.", "°C": [200, 300, 400], "forward": {"rev-vdW-DF2_zero_point_change_to_the_top_eV": 0.0, "rev-vdW-DF2_prefactor_over_the_top_at_300_°C_per_s": "1.7e+13", "log10_rate_constant_per_s": {"rev-vdW-DF2": [10.1, 10.7, 11.1], "r²SCAN+rVV10": [10.2, 10.7, 11.1], "optB88-vdW": [10.9, 11.4, 11.7], "RPBE": [12.5, 12.7, 12.8], "range": [2.4, 2.0, 1.7], "range_without_RPBE": [0.8, 0.7, 0.6]}}, "backward": {"rev-vdW-DF2_zero_point_change_to_the_top_eV": 0.05, "rev-vdW-DF2_prefactor_over_the_top_at_300_°C_per_s": "1.8e+13", "log10_rate_constant_per_s": {"rev-vdW-DF2": [8.1, 9.0, 9.6], "r²SCAN+rVV10": [6.5, 7.7, 8.5], "optB88-vdW": [8.9, 9.7, 10.2], "RPBE": [10.2, 10.7, 11.1], "range": [3.7, 3.0, 2.6], "range_without_RPBE": [2.4, 2.0, 1.7]}}}, "in_rev-vdW-DF2": {"apart": {"Co(CH2CHCH)(CO)3*": "Co to 3 Co; C to 3 Co (×4); C to 1 Co; O to 1 Co (×2)", "Co(CO)3*": "Co to 3 Co; C to 3 Co (×2); C to 1 Co", "CH2CHCH*": "C to 3 Co (×2); C to 1 Co; H to 1 Co"}, "along_the_path": {"before": {"eV_against_the_top_on_the_structures_mesh": -0.23, "parting_Co1–C2_Å": 2.12, "bonded": "Co to 3 Co; C to 3 Co (×2); C to 1 Co (×3)"}, "top": {"eV_against_the_top_on_the_structures_mesh": 0.0, "parting_Co1–C2_Å": 3.43, "bonded": "Co to 4 Co; C to 3 Co (×3); C to 1 Co (×2); O to 1 Co"}, "after": {"eV_against_the_top_on_the_structures_mesh": -0.05, "parting_Co1–C2_Å": 3.59, "bonded": "Co to 4 Co; C to 3 Co (×3); C to 1 Co; O to 1 Co"}}, "at_the_top": {"bonds_to_the_slab_Å": {"Co1–Co(s)": [2.33, 2.37, 2.72, 2.79], "C2–Co(s)": [1.93, 2.08, 2.09], "C4–Co(s)": [2.03], "C6–Co(s)": [2.15, 2.21, 2.28], "C11–Co(s)": [2.25], "C13–Co(s)": [2.02, 2.15, 2.2], "O14–Co(s)": [2.11]}, "own_bonds_Å": {"C2–C4": 1.42, "C4–C6": 1.45, "Co1–C9": 1.75, "C9–O10": 1.16, "Co1–C11": 1.79, "C11–O12": 1.17, "Co1–C13": 1.83, "C13–O14": 1.23}, "bader_charge_e": -1.41, "bader_charges_e": {"Co1": 0.45, "C2": -0.42, "C4": -0.09, "C6": -0.3, "C9": 0.91, "O10": -1.11, "C11": 0.77, "O12": -1.12, "C13": 0.41, "O14": -1.08}, "work_function_eV": {"clean": 5.22, "with_it": 5.24}, "d_band_centre_of_the_bonded_atoms_when_clean_eV": -1.39, "moment_of_the_cell_μB": {"clean": 165.6, "with_it": 163.03}, "largest_move_of_a_slab_atom_Å": 0.13, "wavenumbers_cm-1": "69i 34 43 61 70 108 113 171 173 196 217 254 260 288 310 348 373 413 420 442 457 481 533 541 552 678 718 844 965 1001 1049 1127 1198 1323 1348 1503 1846 1989 2541 2690 2920 3028", "structure_Å": "Co1 0.00 0.00 1.91; C2 2.96 -1.70 1.50; H3 2.82 -2.70 1.99; C4 4.00 -0.93 2.09; H5 4.68 -1.38 2.83; C6 4.17 0.46 1.71; H7 5.00 0.98 2.23; H8 3.22 1.07 1.85; C9 0.74 0.18 3.48; O10 1.27 0.29 4.50; C11 -1.08 -1.40 2.20; O12 -1.74 -2.17 2.79; C13 -0.42 1.75 1.57; O14 -0.60 2.85 2.11; Co(s) -0.69 -1.12 -0.01; Co(s) -1.84 1.08 0.11; Co(s) 1.78 -1.02 0.12; Co(s) 0.64 1.18 -0.05; Co(s) 3.05 -3.17 0.03; Co(s) 4.34 -1.02 0.09; Co(s) 3.09 1.18 0.01; Co(s) 5.56 1.14 0.04; Co(s) -0.65 3.33 0.06"}}, "notes": ["Whatever has over nine atoms other than H is in a wider cell than the rest. Each energy is taken against its own cell's clean slab."], "doubts": ["Some of these results are doubtful; see the notes after them."], "notes_on_the_results": {"doubts": ["Co(CH2CHCH)(CO)3* changes the cell's moment by -2.9 μB in rev-vdW-DF2, but by +0.7 in r²SCAN+rVV10, so their magnetic states may differ.", "Co(CO)3* has a ligand that touches its Co only by another atom than the usual C, which is 2.59 Å away.", "Co(CO)3* has a ligand that touches its Co only by another atom than the usual C, which is 2.38 Å away.", "The top changes the cell's moment by -2.6 μB in rev-vdW-DF2, but by +0.9 in r²SCAN+rVV10, so their magnetic states may differ."]}, "run_times": ["a search for a fragment's poses with the learned potential PET-MAD (114 atoms): 1,670 s on 16 vCPUs (Intel Xeon).", "a search for a step's saddles with the learned potential PET-MAD (114 atoms): 3,374 s on 16 vCPUs (Intel Xeon).", "rev-vdW-DF2 search for a saddle and its ends in our DFT code, with the learned potential PET-MAD choosing the steps, 2 runs (114 atoms): 2,307 to 2,942 s each on 16 vCPUs (AMD EPYC).", "rev-vdW-DF2 relaxation of a slab in our DFT code (100 atoms): 225 s on 16 vCPUs (AMD EPYC).", "rev-vdW-DF2 single point on a slab in our DFT code, with a search for lower electronic states, 3 runs (100 to 114 atoms): 370 to 685 s each on 16 vCPUs (AMD EPYC, Intel Xeon).", "r²SCAN+rVV10 single point on a slab in our DFT code, with a search for lower electronic states, 2 runs (100 to 114 atoms): 836 to 1,000 s each on 16 vCPUs (Intel Xeon).", "optB88-vdW single point on a slab in our DFT code, with a search for lower electronic states, 2 runs (100 to 114 atoms): 289 to 525 s each on 16 vCPUs (AMD EPYC).", "RPBE single point on a slab in our DFT code, with a search for lower electronic states, 2 runs (100 to 114 atoms): 297 to 393 s each on 16 vCPUs (AMD EPYC).", "searches for saddles and their ends with a learned potential, and not DFT (114 atoms): 27 s on one shared H100.", "rev-vdW-DF2 force constants of an adsorbate by finite differences in our DFT code, 3 runs (114 atoms): 1,926 to 6,495 s each on 16 vCPUs (AMD EPYC, Intel Xeon)."]}